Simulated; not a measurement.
{"formula": "Ca2Cu15Ga2", "space_group": "R-3m", "property": "plasma frequency and Fermi velocity", "method": {"name": "r²SCAN", "program": "The DFT code and BoltzTraP2 26.3.1", "known_error": "In our tests on 28 metals, its plasma frequencies missed the measured ones by 13% in the median and were mostly too high, most of all in the magnets Fe and FeSn, at 1.7 and 2.6 times the measured."}, "notes": ["BoltzTraP2 interpolated the bands from 4879 irreducible k-points. The sums over the Fermi surface are at 300 K, without spin–orbit coupling. The plasma frequency is Drude's, unscreened. All electrons are taken to have one mean free path λ, which isn't calculated. Correlations that make electrons heavier are left out."], "structure": {"cell": {"a": 8.55, "c": 12.468}, "sites": [["Ca", "6c", 0, 0, 0.3481], ["Cu", "9d", 0.5, 0, 0.5], ["Cu", "18f", 0.2987, 0, 0], ["Cu", "18h", 0.1652, 0.8348, 0.1785], ["Ga", "6c", 0, 0, 0.1019]], "relaxed_in": "r²SCAN", "starting_structure": "a calculated one from the Alexandria database"}, "values": {"plasma_frequency_eV": 4.99, "rms_fermi_velocity_1e5_m_per_s": 5.94, "resistivity_times_mean_free_path_1e-16_ohm_m2": 12.4, "lowest_plasma_frequency_eV": 4.97, "highest_plasma_frequency_eV": 5.03, "resistivity_times_mean_free_path_along_best_axis_1e-16_ohm_m2": 12.3, "resistivity_times_mean_free_path_along_worst_axis_1e-16_ohm_m2": 12.6}, "ground_state": {"method": "r²SCAN", "program": "dft", "energy_above_hull_meV_per_atom": 37, "magnetic_order": "none"}, "notes_on_the_results": {"notes": ["The plasma frequency is 4.97 eV in the ab plane and 5.03 along c, with a root mean square of 4.99. On their own k-mesh, these sums have 0.37 states per eV and atom at the Fermi level.", "The resistivity times λ is 12.3 × 10⁻¹⁶ Ω m² in the ab plane and 12.6 along c, with a harmonic mean of 12.4."]}, "run_times": {"this_property": ["r²SCAN single point with band energies, 24 runs (19 atoms, 175 k-points): from 19 s (bands at 44 k-points) to 1.9 min (bands at 488 k-points) on 16 vCPUs (Intel Xeon), summing to 33 min.", "BoltzTraP2, band interpolation and Boltzmann transport, 5 runs (19 atoms, 8 bands): from 3 s (44 irreducible k-points) to 28 s (1,794 irreducible k-points) on 4 vCPUs (AMD EPYC), summing to 49 s.", "BoltzTraP2, band interpolation and Boltzmann transport (19 atoms, 8 bands, 4,879 irreducible k-points): 1.8 min on 32 vCPUs (AMD EPYC).", "Together these used 9.9 vCPU-hours."]}}